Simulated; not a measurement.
{"formula": "LaNb2Fe9", "space_group": "R-3m", "property": "electric field gradients and quadrupole couplings", "method": {"name": "r²SCAN", "program": "dft", "known_error": "In our tests on 74 crystals, none a known magnet or with a U, 83 quadrupole couplings lay typically 10% from the measured ones, but small ones can be far off, and in four salts with nearly degenerate d orbitals Fe's Mössbauer splittings were mostly 1.6 to 3 times too large."}, "notes": ["The gradients are for atoms at rest. Vzz is the tensor's principal value of largest size. A coupling is the size of eQVzz/h, for the isotope's tabulated quadrupole moment Q (Stone, IAEA, INDC(NDS)-0833, 2021). A site's number counts its element's sites in the structure's order.", "At La, Fe1, Fe2 and Fe3, a coarser mesh of k-points may change the gradient by up to a quarter, or by 0.04 × 10²¹ V/m² where it is small.", "The gradients are those of the magnetic state, whose order, uneven filling of the orbitals or slight distortion can give a site a gradient or an asymmetry that the structure's symmetry forbids. Where it makes a site's atoms differ, the largest is given. An NQR line leaves out the hyperfine field of that order, which would split it.", "The remaining notes are on the crystal's structure and ground state.", "r²SCAN puts the magnetic metals Cr, Fe and Co too low in energy beside many of their compounds, so one that has been made can seem unstable, most of all where that element is among its competing phases.", "r²SCAN can give a metal moments that are too large, or that the real one lacks, and can choose the wrong order."], "values": {"sites": {"La": {"Vzz_1e21_V_per_m2": -6.5, "asymmetry": 0.0, "isotope": "139La", "quadrupole_coupling_size_MHz": 32.4, "highest_NQR_line_MHz": 6.94}, "Nb": {"Vzz_1e21_V_per_m2": 1.17, "asymmetry": 0.0, "Vzz_axis": "along c", "isotope": "93Nb", "quadrupole_coupling_size_MHz": 9.03, "highest_NQR_line_MHz": 1.51}, "Fe1": {"Vzz_1e21_V_per_m2": -5.88, "asymmetry": 0.0}, "Fe2": {"Vzz_1e21_V_per_m2": -8.5, "asymmetry": 0.0}, "Fe3": {"Vzz_1e21_V_per_m2": -5.59, "asymmetry": 0.63}}}, "structure": {"cell": {"a": 5.002, "c": 24.008}, "sites": [["La", "3a", 0, 0, 0], ["Nb", "6c", 0, 0, 0.145], ["Fe", "3b", 0, 0, 0.5], ["Fe", "6c", 0, 0, 0.333], ["Fe", "18h", 0.1656, 0.8344, 0.2462]], "relaxed_in": "r²SCAN", "starting_structure": "a guess, made by putting other elements into a known structure and scaling its cell"}, "ground_state": {"method": "r²SCAN", "program": "dft", "energy_above_hull_meV_per_atom": 85, "magnetic_order": "ferrimagnetic"}, "notes_on_the_results": {"notes": ["By Löwdin's projections, Nb's d orbitals hold 4.33 electrons, and dxy + dx²−y² − (dxz + dyz)/2 − dz² is −0.04, with z along the axis of Vzz. These counts move charge from anions to cations, so they compare only between sites with like neighbours, and to about 0.03 electron. A positive imbalance makes Vzz more positive, but uneven p orbitals, which aren't counted, often outweigh it."]}, "run_times": {"this_property": ["r²SCAN single point with electric field gradients, 2 runs (12 atoms, spin-polarised): 26 s (500 k-points) and 63 s (1,323 k-points) on 16 vCPUs (AMD EPYC).", "r²SCAN single point (12 atoms, 512 k-points, spin-polarised): 42 s on 16 vCPUs (AMD EPYC).", "Together these used 35 vCPU-minutes."]}}